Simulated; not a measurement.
{"formula": "Y2Sc3Pd4Si6", "space_group": "Immm", "property": "orbital make-up of the electronic states", "method": {"name": "r²SCAN, with Löwdin's projections of the states", "program": "our DFT code", "known_error": "In our tests on 61 crystals, our DFT code and VASP agreed within 0.05 eV on a centre and 1 point on a share nine times in ten, but another choice of orbitals often changes a share by 10 to 60% of itself, and typically moves a centre by 0.1 eV, or by 0.3 for an early metal's d and 0.7 for a metal's p."}, "notes": ["Our DFT code projects the states on free atoms' orbitals, made orthogonal by Löwdin's method, and our own script averages over energy, so counts and shares are approximate.", "A shell's centre is the mean energy of the middle 80% of its filled states, over all its element's atoms, and its marks are the means around their 10% and 90% points. Its count includes its share of the bonds, so a formally empty shell has one too.", "Energies are from the Fermi level, and states are counted down to −12 eV, or −17 for Y 4d, Sc 3d and Si 3p. A shell may have gaps between its marks, so its centre is a mean and needn't be a level. Weight in a distant band can pull a mark far out, and the centre too.", "Densities of states are of both spins, and are converged to about 5%, except beside narrow peaks and in dips. Those at the Fermi level are averaged over about 0.1 eV, so beside a steep edge they take in its tail.", "The rest of the states lies in shells that aren't named, such as most elements' outer s, or in no orbital, as between the atoms. Most metals' empty p shells aren't projected on, so their neighbours' counts and shares take in part of that weight.", "The d shells of Y and Sc are wide enough to take in part of the neighbours' states, so their weight in the filled states and at the Fermi level can be too high."], "structure": {"cell": {"a": 4.073, "b": 9.491, "c": 13.659}, "sites": [["Y", "4i", 0, 0, 0.2729], ["Sc", "2a", 0, 0, 0], ["Sc", "4h", 0, 0.1708, 0.5], ["Pd", "8l", 0, 0.2659, 0.1635], ["Si", "4j", 0.5, 0, 0.4153], ["Si", "8l", 0, 0.3743, 0.3576]], "relaxed_in": "r²SCAN", "starting_structure": "a calculated one, made by putting other elements into a structure from the Materials Project or the Crystallography Open Database and relaxing it with the learned potential PET-OMat"}, "values": {"filled_shells": {"Y 4d": {"electrons_per_atom": 2.3, "centre_eV": -2.93, "lower_mark_eV": -7.7, "upper_mark_eV": -0.5}, "Sc 3d": {"electrons_per_atom": 1.8, "centre_eV": -2.02, "lower_mark_eV": -6.0, "upper_mark_eV": -0.4}, "Pd 4d": {"electrons_per_atom": 9.2, "centre_eV": -3.83, "lower_mark_eV": -5.2, "upper_mark_eV": -2.1}, "Si 3p": {"electrons_per_atom": 3.1, "centre_eV": -3.23, "lower_mark_eV": -6.1, "upper_mark_eV": -0.9}}, "states_at_the_fermi_level_per_eV_per_atom": 0.29, "mean_states_per_eV_per_atom_in_ranges_from_the_fermi_level": {"−1.5 to 0 eV": 0.5, "−0.3 to 0 eV": 0.25, "0 to 0.3 eV": 0.25, "0 to 1.5 eV": 0.39}, "shares_at_the_fermi_level_percent": {"Sc 3d": 41, "Si 3p": 23, "Y 4d": 16, "Pd 4d": 11, "the rest": 10}, "states_at_the_fermi_level_per_eV_per_atom_of_its_element": {"Y 4d": 0.35, "Sc 3d": 0.58, "Pd 4d": 0.12, "Si 3p": 0.16}}, "ground_state": {"method": "r²SCAN", "program": "our DFT code", "energy_above_hull_meV_per_atom": 40, "magnetic_order": "none"}, "notes_on_the_results": {"notes": ["Within 1.5 eV of the Fermi level the density of states, per eV and atom and averaged over about 0.1 eV, is highest (0.71) at −1.25 eV. Within 1.5 eV of the Fermi level it is lowest (0.22) at +0.25 eV."]}, "run_times": {"this_property": ["Our DFT code, r²SCAN single point with density of states (15 atoms, 10×10×10 k-mesh, 18×18×18 k-mesh for the density of states): 2.2 min on 16 vCPUs (AMD EPYC)."]}}